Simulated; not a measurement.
{"formula": "C7H8CdN4O5S", "space_group": "P2_1", "property": "effective masses", "method": {"name": "r²SCAN+rVV10 without spin–orbit coupling or phonons, as the bare bands' conductivity masses, averaged over each edge's carriers at 300 K", "program": "The DFT code and BoltzTraP2 26.3.1"}, "notes": ["A carrier's mass is the harmonic mean over directions.", "The distance to the next band is the least at one k-point, among the states within 0.1 eV of the edge.", "Coordinates of k are in the reciprocal axes of the conventional cell.", "The remaining notes are on the crystal's structure and ground state.", "The gap in r²SCAN+rVV10 is typically 20 to 30% too narrow, by our tests."], "caution": "Some of these results are doubtful; see the notes after them.", "structure": {"cell": {"a": 5.376, "b": 18.175, "c": 5.497, "beta": 104.32}, "sites": [["Cd", "2a", 0.1347, -0.0016, 0.1975], ["C", "2a", 0.0936, 0.3581, 0.5416], ["C", "2a", 0.093, 0.1696, 0.2964], ["C", "2a", 0.1325, 0.2451, 0.2965], ["C", "2a", 0.1829, 0.7719, 0.4512], ["C", "2a", 0.2776, 0.2751, 0.144], ["C", "2a", 0.3291, 0.1522, 0.0043], ["C", "2a", 0.3789, 0.2271, -0.0028], ["O", "2a", -0.0083, 0.0289, 0.5534], ["O", "2a", 0.2321, 0.503, 0.1258], ["O", "2a", 0.3404, 0.6124, 0.3874], ["O", "2a", 0.3131, 0.945, 0.9015], ["O", "2a", 0.4522, 0.4898, 0.5605], ["N", "2a", 0.0229, 0.2894, 0.4543], ["N", "2a", 0.0608, 0.8808, 0.3232], ["N", "2a", 0.1878, 0.1243, 0.1514], ["N", "2a", 0.2374, 0.8263, 0.3186], ["H", "2a", -0.0136, 0.1446, 0.4181], ["H", "2a", 0.2562, 0.3884, 0.5109], ["H", "2a", 0.3123, 0.3338, 0.1395], ["H", "2a", 0.2794, 0.7194, 0.4796], ["H", "2a", 0.2083, 0.9686, 0.7504], ["H", "2a", 0.4059, 0.1141, 0.8901], ["H", "2a", 0.4972, 0.2482, 0.8793], ["H", "2a", 0.5126, 0.4632, 0.0892], ["S", "2a", 0.2626, 0.5356, 0.3826]], "relaxed_in": "r²SCAN+rVV10", "starting_structure": "a measured one from the Crystallography Open Database"}, "values": {"electron_mass_mₑ": 3.6, "electron_masses_by_direction_mₑ": {"at 15° from a": 1.7, "at 15° from the normal to the ab plane": 5.1, "along b": 23}, "electron_density_of_states_mass_mₑ": 4.1, "effective_density_of_conduction_states_at_300_K_per_cm3": 2.1e+20, "conduction_bottom_at": "zone-boundary point k = (0.5, 0, −0.5)", "distance_to_the_next_conduction_band_eV": 0.0, "hole_mass_mₑ": 13, "hole_masses_by_direction_mₑ": {"along b": 6.8, "at 3° from the normal to the bc plane": 20, "at 3° from c": 37}, "hole_density_of_states_mass_mₑ": 12, "effective_density_of_valence_states_at_300_K_per_cm3": 1.1e+21, "valence_top_at": "Γ", "distance_to_the_next_valence_band_eV": 0.0}, "ground_state": {"method": "r²SCAN+rVV10", "program": "dft", "energy_above_hull_meV_per_atom": 221, "magnetic_order": "none"}, "notes_on_the_results": {"notes": ["HSE06 puts the valence top at zone-boundary point k = (0.5, 0, 0), so the holes' masses may differ from these.", "The interpolation failed our checks on a uniform k-mesh of 108 points, so these masses are from one of 288, with any finer points near the band edges.", "The remaining notes are on the crystal's structure and ground state.", "The crystal's relaxation moved far from the starting structure."], "on_the_method": {"known_error": "We have no test on bands as narrow as its electrons' and holes', whose masses depend strongly on the functional, and whose real carriers often hop as small polarons."}}, "run_times": {"this_property": ["r²SCAN+rVV10 single point with band energies, 12 runs (52 atoms, 20 k-points): from 13 s (bands at 1 k-point) to 3.4 min (bands at 320 k-points) on 16 vCPUs, summing to 20 min.", "BoltzTraP2, band interpolation and Boltzmann transport, 2 runs (52 atoms, 10 bands): 5 s (248 irreducible k-points) and 13 s (1,226 irreducible k-points) on 4 vCPUs (AMD EPYC).", "Together these used 5.4 vCPU-hours."]}}